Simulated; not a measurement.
{"formula": "Al12Si", "space_group": "Im-3", "property": "surface energy and work function", "of": {"face": "(1 1 0)", "termination": "half a plane of Si, with Al at 0.65 Å beneath it as cut"}, "method": {"name": "r²SCAN on a slab", "program": "dft", "known_error": "In our r²SCAN tests, work functions were 0.2 eV too low on average and up to 0.7 (37 faces of 16 crystals), and five elements' mean surface energies within 21% of measurement; compounds' are untested."}, "notes": ["The surface stress is rough: in our test on one face of a metal, it went from 0.8 to 1.9 N/m with the mesh and the thickness.", "The cut leaves half of one plane on each side, and a face that ends in a whole plane can have very different values.", "The cut breaks 34.7 Al–Al (2.78 to 2.86 Å) and 14.9 Al–Si (2.72 Å) bonds per nm², for the two new faces together.", "The slab is bare and stoichiometric. A learned potential (PET-OMat) chose its cut and starting positions, from which r²SCAN relaxed it. A reconstruction may have been missed, and no other thickness was tried."], "values": {"surface_energy_J_per_m2": 0.85, "work_function_eV": 4.21, "tensile_surface_stress_averaged_over_directions_N_per_m": 1.0, "outer_atoms_move_out_from_slab_middle_A": {"Si": -0.27}}, "structure": {"cell": {"a": 7.553}, "sites": [["Al", "24g", 0, 0.1865, 0.3074], ["Si", "2a", 0, 0, 0]], "relaxed_in": "r²SCAN", "starting_structure": "a calculated one from the Open Quantum Materials Database", "slab": {"atoms": 52, "thickness_A": 10.7, "surface_cell": {"a": 7.55, "b": 10.68, "gamma": 90.0}}}, "ground_state": {"method": "r²SCAN", "program": "dft", "energy_above_hull_meV_per_atom": 128, "magnetic_order": "none"}, "notes_on_the_results": {"notes": ["Another cut of this face gives 0.86 J/m², as the mean of its two sides."]}, "run_times": {"this_property": ["The learned potential PET-OMat, first guess at the structure, which DFT may not use (13 atoms): 11 s on 4 vCPUs (AMD EPYC).", "The learned potential PET-OMat, screening and relaxations of candidate slabs, 4 runs: from 37 s (at most 112 atoms, 1 face) to 2.9 min (at most 112 atoms, 8 faces) on 16 vCPUs, summing to 6.6 min.", "r²SCAN relaxation in a fixed cell, 5 runs (cell with vacuum): from 13 s (39 atoms, 25 k-points, 4 steps) to 45 s (52 atoms, 20 k-points, 5 steps) on 16 vCPUs, summing to 2.1 min.", "r²SCAN single point, 9 runs: from 17 s (26 atoms, 81 k-points, cell with vacuum) to 84 s (13 atoms, 1,053 k-points) on 16 vCPUs, summing to 6.4 min.", "Together these used 4.0 vCPU-hours.", "These runs were for 5 cuts of its faces together."]}}